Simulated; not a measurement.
{"formula": "Ba3Zr2Se7", "space_group": "I4/mmm", "property": "relaxed structure and formation energy", "method": {"name": "r²SCAN+rVV10", "program": "dft", "known_error": "On compounds with a large volume per atom in our tests, it missed measured formation enthalpies by 0.06 eV per atom and volumes by 1.7% on average. Its competing phases and elements may have used any of our builds. Put on one zero, their energies agreed within 0.13 meV per atom in nine of ten, but about one magnetic run in fifty ended in another state."}, "notes": ["A learned potential took the relaxation's first steps, and DFT finished it. No distortion of lower symmetry was looked for, except any that an order of spins or orbitals brings, so the crystal may be unstable against one.", "The hull is built from a list of measured and predicted phases of these elements, in the same method. Most of those were relaxed by a learned potential and then loosely by DFT, which in a few left the potential's cell as it was.", "In our tests the cohesive energies of 22 transition metals missed by 0.4 eV per atom on average, and a compound carries its elements' errors in proportion.", "A label such as Ba1 counts that element's sites, in the structure's order.", "The formation energy is relative to bcc Ba, ω-Zr (lower in r²SCAN+rVV10 than its usual form) and trigonal Se.", "Our list of phases has no other structure of this formula, so none was compared."], "caution": "Some of these results are doubtful; see the notes after them.", "values": {"formation_energy_eV_per_atom": -1.985, "energy_above_hull_meV_per_atom": 55, "cohesive_energy_eV_per_atom": 5.11, "band_gap_eV": 0.4, "gap_is_direct": false, "least_direct_gap_eV": 0.75, "density_g_per_cm3": 5.27, "volume_Å3_per_atom": 30.12, "magnetic_order": "none", "dimensions_of_bonding": 3, "is_polar": false, "nearest_neighbours_Å": {"Zr–Se": 2.61, "Ba–Se": 3.2}, "neighbours": {"Ba1": "12 Se (8 at 3.65 and 4 at 3.68 Å) [BaSe₁₂ cuboctahedron]", "Ba2": "9 Se (1 at 3.20, 4 at 3.43 and 4 at 3.72 Å)", "Zr": "6 Se (4 at 2.61, 1 at 2.63 and 1 at 2.70 Å) [ZrSe₆ octahedron, angles 87 to 93°]", "Se1": "2 Zr at 2.70 Å (180° apart) and 4 Ba at 3.68 Å", "Se2": "1 Zr at 2.63 Å and 5 Ba (1 at 3.20 and 4 at 3.72 Å)", "Se3": "2 Zr at 2.61 Å (174° apart) and 4 Ba (2 at 3.43 and 2 at 3.65 Å)"}, "lowest_mixture_of_other_formulas": [{"formula": "BaZrSe3", "space_group": "Pnma", "share_of_atoms": 0.694, "formation_energy_eV_per_atom": -1.963, "structure_is_from": "the Materials Project"}, {"formula": "Ba4ZrSe6", "space_group": "R-3c", "share_of_atoms": 0.306, "formation_energy_eV_per_atom": -2.215, "structure_is_by_analogy": true}], "energy_above_that_mixture_meV_per_atom": 55}, "structure": {"cell": {"a": 5.209, "c": 26.641}, "sites": [["Ba", "2a", 0, 0, 0], ["Ba", "4e", 0, 0, 0.18], ["Zr", "4e", 0, 0, 0.3987], ["Se", "2b", 0, 0, 0.5], ["Se", "4e", 0, 0, 0.3], ["Se", "8g", 0, 0.5, 0.096]], "relaxed_in": "r²SCAN+rVV10", "before_relaxation": {"source": "a calculated one from the Alexandria database", "space_group": "I4/mmm", "cell": {"a": 5.269, "c": 26.895}, "sites": [["Ba", "2a", 0, 0, 0], ["Ba", "4e", 0, 0, 0.1797], ["Zr", "4e", 0, 0, 0.3984], ["Se", "2b", 0, 0, 0.5], ["Se", "4e", 0, 0, 0.3], ["Se", "8g", 0, 0.5, 0.0961]]}}, "notes_on_the_results": {"notes": ["With a gap as narrow as this crystal's, r²SCAN+rVV10 can put the wrong valley lowest, as it does in Ge.", "Through its 12 Se, Ba1 shares faces with 6 Ba and 8 Zr, and corners with 12 Ba. Through its 9 Se, Ba2 shares faces with 5 Ba and 4 Zr, edges with 4 Ba, and corners with 8 Ba and 1 Zr. Through its 6 Se, Zr shares faces with 8 Ba, and corners with 1 Ba and 5 Zr (Zr–Se–Zr 174 to 180°).", "The relaxed crystal is itself among the listed phases, one built by analogy with a form of Ba₃Zr₂S₇.", "No moments survive from a start with parallel spins.", "The band gap is indirect, from the zone-boundary point k = (0.5, 0.5, 0) to Γ. The least direct gap lies at Γ. Here k is in the reciprocal axes of the conventional cell.", "In r²SCAN+rVV10, a gap as narrow as this crystal's is often half the real one, or less."]}, "run_times": {"relaxation_and_ground_state": ["The learned potential PET-MAD, first guess at the structure, which DFT may not use (12 atoms): 9 s on 4 vCPUs (Intel Xeon).", "r²SCAN+rVV10 single point, 3 runs (12 atoms): from 15 s (25 k-points, spin-polarised) to 31 s (200 k-points) on 4 vCPUs (AMD EPYC), summing to 66 s.", "r²SCAN+rVV10 relaxation (12 atoms, 64 k-points, 5 steps): 10 s on 16 vCPUs (AMD EPYC).", "r²SCAN+rVV10 single point with band energies (12 atoms, 72 k-points, bands at 57 k-points): 9 s on 16 vCPUs (AMD EPYC).", "r²SCAN+rVV10 single point with band energies (12 atoms, 72 k-points, bands at 20 k-points): 22 s on 4 vCPUs (AMD EPYC).", "Together these used 12 vCPU-minutes."]}}